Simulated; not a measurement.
{"formula": "CrSe2", "space_group": "P-3m1", "property": "vacancy", "of": {"defect": "Se vacancy", "charge": 0}, "method": {"name": "r²SCAN+rVV10 supercell, relaxed in a fixed cell", "program": "dft", "known_error": "In 25 pure metals the vacancy's energy was 0.3 eV from the measured one on average and up to 1.1 eV off; no alloy or metallic compound was checked, and of magnetic compounds only two oxides, whose O vacancies were 0.3 and 0.9 eV too high."}, "notes": ["It is in a ferromagnetic supercell of 54 atoms that repeats every 10.5 Å.", "The remaining notes are on the crystal's structure and ground state.", "Without a U, r²SCAN+rVV10 can turn an insulating sulfide or selenide with moments into a metal, as r²SCAN did GaV₄S₈ in our tests, though most such metals had no gap in HSE06 either.", "r²SCAN+rVV10 can give a metal moments that are too large, or that the real one lacks, and can choose the wrong order.", "r²SCAN's large moments on Cr made several metals' volumes over 5% too large in our tests."], "caution": "Some of these results are doubtful; see the notes after them.", "structure": {"cell": {"a": 3.516, "c": 5.675}, "sites": [["Cr", "1a", 0, 0, 0], ["Se", "2d", "1/3", "2/3", 0.2527]], "relaxed_in": "r²SCAN+rVV10", "starting_structure": "a calculated one from the Materials Project"}, "values": {"formation_energy_with_its_atom_put_in_its_element_eV": 1.42, "the_same_with_no_atom_moved_eV": 1.86, "element_as": "trigonal Se (space group P3_121)", "change_of_net_moment_muB": 0.2}, "ground_state": {"method": "r²SCAN+rVV10", "program": "dft", "energy_above_hull_meV_per_atom": 43, "magnetic_order": "ferromagnetic"}, "notes_on_the_results": {"notes": ["Relaxing moves the nearest atoms: 3 Cr by 0.24 Å outwards.", "A learned potential (PET-OMat) finds the crystal itself ready to distort, which may be its own error, so DFT started from the undistorted crystal. Other minima weren't looked for, and one may be lower.", "The crystal lies above a mixture that has elemental Se, so Se's chemical potential in it may be above the element's, which would raise the energy by as much."]}, "run_times": {"this_property": ["The learned potential PET-OMat, relaxations of a supercell with a vacancy (53 atoms, 1 defect position): 30 s on 16 vCPUs (AMD EPYC).", "r²SCAN+rVV10 relaxation in a fixed cell, 2 runs (18 k-points, spin-polarised): 96 s (53 atoms, 5 steps) and 1.7 min (54 atoms, 4 steps) on 16 vCPUs (AMD EPYC).", "r²SCAN+rVV10 single point, 3 runs (spin-polarised): from 33 s (53 atoms, 18 k-points) to 3.2 min (53 atoms, 144 k-points) on 16 vCPUs (AMD EPYC), summing to 4.4 min.", "r²SCAN+rVV10 single point (3 atoms, 324 k-points, spin-polarised): 20 s on 4 vCPUs (AMD EPYC).", "Together these used 2.2 vCPU-hours.", "Its runs, timed or not, include those on the perfect crystal, but not any shared ones behind its element's energy."]}}